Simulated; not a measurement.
{"formula": "CaNi5Sn", "space_group": "Pnma", "property": "electric field gradients and quadrupole couplings", "method": {"name": "r²SCAN", "program": "our DFT code", "known_error": "In our tests on 74 crystals, none a known magnet or with a U, 83 quadrupole couplings lay typically 10% from the measured ones, but small ones can be far off, and in four salts with nearly degenerate d orbitals Fe's Mössbauer splittings were mostly 1.6 to 3 times too large."}, "notes": ["The gradients are for atoms at rest. Vzz is the tensor's principal value of largest size. A coupling is the size of eQVzz/h, for the isotope's tabulated quadrupole moment Q (Stone, IAEA, INDC(NDS)-0833, 2021). A site's number counts its element's sites in the structure's order.", "Spin–orbit coupling is left out, which can move the gradients at and beside Sn. In our tests it moved some heavy elements' by next to nothing, and Bi's in Bi₂Se₃ by over half.", "The gradient at Ni1, Ni2, Ni3 and Ni4 is less sure than the known error says. In our repeats of gradients over 0.3 × 10²¹ V/m² that passed our other checks, our DFT code's and VASP's sizes differed by over a quarter at 17 of 48 sites of Ni and 12 of 44 of Ir, against 4% of all others.", "The gradients are those of the magnetic state, whose order, uneven filling of the orbitals or slight distortion can give a site a gradient or an asymmetry that the structure's symmetry forbids. Where it makes a site's atoms differ, the largest is given. An NQR line leaves out the hyperfine field of that order, which would split it."], "caution": "Some of these results are doubtful; see the notes after them.", "structure": {"cell": {"a": 8.032, "b": 4.809, "c": 10.189}, "sites": [["Ca", "4c", 0.247, 0.25, 0.0615], ["Ni", "4c", 0.0799, 0.25, 0.5153], ["Ni", "4c", 0.1889, 0.25, 0.7422], ["Ni", "4c", 0.4546, 0.25, 0.6047], ["Ni", "8d", 0.0647, -0.0002, 0.3103], ["Sn", "4c", 0.3587, 0.25, 0.3636]], "relaxed_in": "r²SCAN", "starting_structure": "a calculated one from the Alexandria database"}, "values": {"sites": {"Ca": {"Vzz_1e21_V_per_m2": 1.31, "asymmetry": 0.32, "Vzz_axis": "at 78° to its shortest bond (to Ni)", "isotope": "43Ca", "quadrupole_coupling_size_MHz": 1.29, "highest_NQR_line_MHz": 0.273}, "Ni1": {"Vzz_1e21_V_per_m2": -1.61, "asymmetry": 0.23, "isotope": "61Ni", "quadrupole_coupling_size_MHz": 6.31, "highest_NQR_line_MHz": 3.18}, "Ni2": {"Vzz_1e21_V_per_m2": -2.33, "asymmetry": 0.64, "isotope": "61Ni", "quadrupole_coupling_size_MHz": 9.13, "highest_NQR_line_MHz": 4.86}, "Ni3": {"Vzz_1e21_V_per_m2": 1.46, "asymmetry": 0.85, "isotope": "61Ni", "quadrupole_coupling_size_MHz": 5.7, "highest_NQR_line_MHz": 3.18}, "Ni4": {"Vzz_1e21_V_per_m2": -2.4, "asymmetry": 0.88, "isotope": "61Ni", "quadrupole_coupling_size_MHz": 9.39, "highest_NQR_line_MHz": 5.26}, "Sn": {"Vzz_1e21_V_per_m2": -6.81, "asymmetry": 0.8}}}, "ground_state": {"method": "r²SCAN", "program": "our DFT code", "energy_above_hull_meV_per_atom": 43, "magnetic_order": "ferromagnetic", "kind_of_order_is_decided_in_this_method": false}, "notes_on_the_results": {"notes": ["At Ni1, Ni2, Ni3, Ni4 and Sn, a coarser mesh of k-points may change the gradient by up to a quarter, or by 0.04 × 10²¹ V/m² where it is small.", "Where the asymmetry is near 1, Vzz's sign and axis say little.", "The remaining notes are on the crystal's structure and ground state.", "The magnetic order is undecided, since the lowest states are too close to rank with confidence. DFT often gives a metal weak moments that the real one lacks, so this one's may not be real."]}, "run_times": {"this_property": ["Our DFT code, r²SCAN single point with electric field gradients, 2 runs (28 atoms, spin-polarised): 3.7 min (144 k-points) and 5.1 min (270 k-points) on 16 vCPUs (Intel Xeon)."]}}